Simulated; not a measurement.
{"formula": "MgTe", "space_group": "P6_3/mmc", "property": "point defect", "of": {"defect": "Te vacancy"}, "method": {"name": "r²SCAN+rVV10 supercell at one k-point, searched from several starting structures in PBEsol, corrected for its size, and set against HSE06's band edges", "program": "VASP 6.6.1, with our DFT code for the band edges and the permittivity, and pydefect 0.10.1 for the correction", "known_error": "Seven anion vacancies' levels were 0.6 eV from measured ones on average; formation energies were 0.5 eV off for Schottky and Frenkel pairs, nearly all in halides, and a like calculation of neutral oxygen vacancies was 0.8 eV off."}, "notes": ["Charges from +2 to 0 were calculated, in a supercell of 48 atoms whose images lie 10.8 Å apart. There, at one mean-value k-point, away from Γ, VASP relaxed seven defect structures with PBEsol, and then, with r²SCAN+rVV10, the best at each charge that the defect held. A relaxation stops, often at its first step in the second functional, once it is predicted to gain under 4 meV more in the first or 8 meV in the second, and that gain is counted. One that runs out of steps may have up to 50 meV left. The size correction (after Kumagai and Oba) uses a static permittivity of 16.5 to 19.9 by axis.", "The remaining notes are on the crystal's structure and ground state.", "The gap in r²SCAN+rVV10 is typically 20 to 30% too narrow, by our tests.", "With spin–orbit coupling a gap in r²SCAN+rVV10 is usually too narrow, so it needn't be nearer the real one than the gap without."], "caution": "Some of these results are doubtful; see the notes after them.", "structure": {"cell": {"a": 4.191, "c": 6.839}, "sites": [["Mg", "2a", 0, 0, 0], ["Te", "2c", "1/3", "2/3", 0.25]], "relaxed_in": "r²SCAN+rVV10", "starting_structure": "a calculated one from the Open Quantum Materials Database"}, "values": {"host_band_gap_eV": 1.51, "stable_charges": [2, 1, 0], "further_charges_may_be_stable": true, "transition_levels": [{"charges": "+2/+1", "above_valence_band_eV": 1.38, "below_conduction_band_eV": 0.13}, {"charges": "+1/0", "above_valence_band_eV": null, "below_conduction_band_eV": null}], "formation_energy_with_fermi_level_at_valence_band_top_eV": {"+2": -0.99, "+1": 0.39, "0": null}, "formation_energy_with_fermi_level_in_mid_gap_eV": 0.52, "growth_for_these_energies": {"favours_the_defect": "most", "chemical_potentials_from_elements_at_0_K_eV": {"Te": -2.01}, "in_equilibrium_with": ["elemental Mg"]}, "opposite_growth": {"chemical_potentials_from_elements_at_0_K_eV": {"Te": -0.13}, "in_equilibrium_with": ["solid MgTe₂ from the Materials Project"], "adds_to_formation_energy_eV": 1.88}, "unpaired_electrons": {"+2": 0, "+1": 1}}, "ground_state": {"method": "r²SCAN+rVV10", "program": "our DFT code", "energy_above_hull_meV_per_atom": 23, "magnetic_order": "none"}, "notes_on_the_results": {"notes": ["Aligned by the mean electrostatic potential, HSE06's valence-band top lies 0.25 eV below r²SCAN+rVV10's, and its conduction-band bottom 0.09 eV below r²SCAN+rVV10's, whose gap is 1.34 eV with the supercell's settings. These values leave out spin–orbit coupling, which narrows the ground state's gap by 0.25 eV. Unless it is said below, a deep level stays put while those edges move, so its depth changes by that edge's shift.", "The level (+1/0) isn't given: a further electron may well be held like the one before it, but this method can't show how deeply. It isn't known whether the defect can turn negative.", "At a charge of +2, its 6 nearest Mg (at first 2.96 Å away) move about 0.2 Å outwards. At a charge of +1, with one unpaired electron, its 6 nearest Mg (at first 2.96 Å away) move about 0.05 Å outwards.", "These further numbers aren't settled. By r²SCAN+rVV10's own states, at +2, +1 and 0, (+1/0) lies 0.13 eV inside the conduction band.", "These numbers aren't settled, and are only for information. With the Fermi level at the valence-band top, the formation energy came out at 1.89 eV or less at a charge of 0. A bound isn't a run's energy, but that of the next charge with a weakly bound carrier added.", "With the Fermi level less than 0.50 eV above the valence-band top its energy is below zero, so it would form until it had pushed the Fermi level back.", "The remaining notes are on the crystal's structure and ground state.", "The crystal lies 23 meV per atom above another structure of this formula, a measured one (COD 1538744) in space group P6_3mc."]}, "run_times": {"this_property": ["Our DFT code, r²SCAN single point, 2 runs (4 atoms): 4 s (144 k-points) and 6 s (486 k-points) on 4 vCPUs (AMD EPYC).", "Our DFT code, r²SCAN single point with band energies, 3 runs (4 atoms): from 3 s (144 k-points, bands at 21 k-points) to 7 s (144 k-points, bands at 65 k-points) on 4 vCPUs (AMD EPYC), summing to 15 s.", "Our DFT code, HSE06 single point with band energies (4 atoms, 196 k-points, bands at 2 k-points): 23 s on 16 vCPUs (AMD EPYC).", "Our DFT code, r²SCAN DFPT Γ-point phonons, permittivity and Born charges with their ground state (4 atoms, 196 k-points, 600-point k-mesh for the density and further k-points of its own for the field's response): 49 s on 4 vCPUs (AMD EPYC).", "pydefect, finite-size charge corrections, 6 runs: 2 to 3 s each on 4 vCPUs (AMD EPYC), summing to 13 s.", "Its runs, timed or not, include those on the perfect crystal, and any on an element, but not those behind its hull of competing phases."]}}